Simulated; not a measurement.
{"stack_from_the_bottom_up": "Mo(110) | about 7.5 C atoms per nm² | W(110)", "subject": "The electrical resistance and the adhesion of a join that holds foreign atoms, such as an etch, a precursor or the air leaves, as at the floor of a via in a chip's wiring.", "series": ["Mo(110) | about 7.5 C atoms per nm² | another conductor (what changes is that conductor, and with it the match of the lattices)", "W(110) | about 7.5 C atoms per nm² | another conductor (what changes is that conductor, and with it the match of the lattices)", "About 7.5 foreign atoms per nm² between Mo(110) and W(110) (what changes is their element)"], "method": {"structure": "Plane-wave PAW r²SCAN in our DFT code, at 0 K, with a smooth cutoff centred on 450 eV and no spin–orbit coupling. The slab has 84 atoms and 56 Å², with vacuum beyond it and a dipole correction. Its crystals share one plane lattice, at which each bulk was relaxed along the normal. Each lead's outer planes keep that bulk's spacing, and the upper ones move as one block. The rest was relaxed with 14 k-points in the plane and 0.2 eV of Gaussian smearing, without spin.", "search": "The learned potentials PET-MAD-XS and PET-MAD proposed forms, in 1,710 relaxations and short anneals. Those varied each crystal's translation and twin, the foreign atoms' places, and the number of each lead's atoms at its face (by whole formula units), which come from or go to its bulk. The first, independent searches ended 0.00, 0.20, 0.25 and 0.25 J/m² over PET-MAD's lowest, and others went on from their forms, so a lower one may well exist. r²SCAN relaxed 13 forms, and the lowest that kept both leads' crystals whole is given. The faces, their orientation and the repeat were chosen, and the foreign atoms were kept at the join and from forming a gas's molecules, so their loss wasn't tried.", "resistance": "Landauer transmission at zero bias between two semi-infinite perfect crystals, from plane-wave PAW DFT in our DFT code, in r²SCAN, PBEsol, LAK (the meta-GGA of Lebeda, Aschebrock and Kümmel) and PBEsol+SOC (with spin–orbit coupling), all on one structure. The junction's potential comes from a slab of 164 atoms, with about 15 Å or more of each crystal, k-points that span 38 Å or more, a Gaussian smearing of 0.1 eV and no search for lower electronic states. Each crystal's potential comes from a bulk run of its own. The plane waves fade out smoothly around 450 eV in r²SCAN, 390 eV in PBEsol, 570 eV in LAK and 390 eV in PBEsol+SOC. The conductance per area, G, is averaged over the electrons' energies at 300 K, with the atoms at rest, and is summed over 100 inequivalent k-points in r²SCAN, on a fixed mesh of 14×14. With G₁ and G₂ the perfect crystals' ballistic conductances, the specific resistance is 1/G − (1/G₁ + 1/G₂)/2, a formula that takes the arriving electrons' directions to be randomised. 1 fΩ m² is 10⁻¹⁵ Ω m².", "adhesion": "The work of separation is the least that was found for a cut at the join, with the foreign atoms free to take any place on either face, so a fast crack may need more. The leads' atoms only relax after each such move, though that can rebuild a face. None comes from or goes to the bulk on parting, so the faces keep any vacancies of the join. The potentials relaxed 810 partings, and r²SCAN their best 6. Those came from two independent searches, whose works differed by 0.17 J/m² (3.3%). They tried other places for the foreign atoms only in cuts that ran among them or within about a plane of the nearest, though then from any depth, and only relaxed the other cuts. Since that had left out the cut between the two conductors, two more searches tried other places there too, in 1,110 partings. r²SCAN relaxed 4 of those, and none was over 0.01 J/m² lower. Each half keeps the stack's plane lattice, and was shaken and relaxed by r²SCAN, with no other search for reconstructions. The energies are single points with 32 k-points and 0.15 eV of smearing, extrapolated to none, each with a search for lower electronic states, which tries other magnetic orders in r²SCAN only. PBEsol and RPBE use r²SCAN's structures, scaled evenly to their own mean volume of the two leads."}, "checks_and_errors": {"resistance": "This method missed its lab check. On sharp joins of 27 pairs of elemental metals, the main method differed from the resistances measured in cold, mostly sputtered multilayers by a factor of 1.8 on average, with 16 too high, and several off by over threefold. A magnet counted by a quarter of the sum of its two spins' resistances. Without the 4 pairs that mix most in those samples the mean factor was 1.6. Where two pairs' measurements differ by over 75%, it ordered them rightly 83% of the time. Through a layer of h-BN it was many orders of magnitude under the one measurement, whose transferred sheet may not have been in clean contact. We found no usable measurement for a conducting liner, a residue or a compound's join. As a second code, SIESTA with TBtrans repeated 88 of our smaller junctions in PBEsol, on the same structures and by the same formula. Of those, 53 had a liner or residue, and 81 were drawn at random. It gave no result on 2 more. It hadn't finished 2 more. Our DFT code's whole resistance differed from SIESTA's by a median 1.9%, and by at most 17%.", "adhesion": "Works of adhesion missed our lab check, on 12 similar pairs, nearly all with Cu. Clean cells at 0 K differed from the measurements, most of which were made hot, by 99% of their size on average (10 too high).", "our_tests_of_these_stacks": "In 12 stacks, longer leads with refined k-points moved the resistance by under 4%, but by 9% through graphene. In eight, denser k-points moved the work by under 1%. The structure is far less sure. Nearly tied forms have differed twofold in resistance. In ten such joins a repeat of 1.6 to 2 times the area, with nearly the same amount, changed the resistance by a median 11% and by up to 33%. It changed the work by a median 11% and by up to 43%, except that the weakest join's doubled. Those changes include any misses of the searches. In 12 drawn at random, a search of twice the effort from another seed ended over 0.01 J/m² lower twice and higher twice, by up to 0.09 J/m² (about 4% of a typical work). ", "limits": "A join with foreign atoms is in the lowest form that was found with the conductors' faces free to rearrange, and not as a process would leave it. Leads of one conductor are aligned or twinned, so their clean join has no ordinary grain boundary and little or no resistance, whereas two conductors' has its own. The repeat is too small for wide islands. Semilocal functionals can make an oxide or a halide conduct too well."}, "layers_in_r²SCAN": {"lower Mo": {"crystal": "bcc", "surface_cells": 8, "principal_strains_in_the_plane_percent": [0.3, 0.3], "strain_along_the_normal_percent": -0.3}, "C": {"atoms": {"C": 4}, "atoms_per_nm2": 7.1, "range_of_their_heights_A": 0.02}, "upper W": {"crystal": "bcc", "surface_cells": 8, "principal_strains_in_the_plane_percent": [-0.3, -0.3], "strain_along_the_normal_percent": 0.2, "least_angle_between_its_closest_rows_and_those_of_the_crystal_below_deg": 0}, "atoms_added_to_the_lower_and_the_upper_lead's_perfect_face": [0, 0]}, "resistance": {"by_method": {"r²SCAN": {"specific_resistance_fOhm_m2": 1.03, "conductance_per_fOhm_m2": 0.479, "perfect_crystal's_ballistic_conductance_per_fOhm_m2": {"lower Mo": 1.15, "upper W": 0.807}, "percent_of_channels_reflected": {"lower Mo": 58.5, "upper W": 40.6}, "percent_that_must_reflect_for_want_of_a_channel_at_the_same_wavevector_of_this_cell": {"lower Mo": 31.0, "upper W": 1.0}, "change_in_the_resistance_on_every_other_k_point_percent": 0.7}, "PBEsol": {"specific_resistance_fOhm_m2": 0.944, "conductance_per_fOhm_m2": 0.5188, "perfect_crystal's_ballistic_conductance_per_fOhm_m2": {"lower Mo": 1.19, "upper W": 0.888}, "percent_of_channels_reflected": {"lower Mo": 56.4, "upper W": 41.6}, "percent_that_must_reflect_for_want_of_a_channel_at_the_same_wavevector_of_this_cell": {"lower Mo": 27.0, "upper W": 2.0}, "change_in_the_resistance_on_every_other_k_point_percent": -1.0}, "LAK": {"specific_resistance_fOhm_m2": 1.16, "conductance_per_fOhm_m2": 0.4307, "perfect_crystal's_ballistic_conductance_per_fOhm_m2": {"lower Mo": 1.11, "upper W": 0.7}, "percent_of_channels_reflected": {"lower Mo": 61.3, "upper W": 38.5}, "percent_that_must_reflect_for_want_of_a_channel_at_the_same_wavevector_of_this_cell": {"lower Mo": 38.0, "upper W": 1.0}, "change_in_the_resistance_on_every_other_k_point_percent": -0.8}, "PBEsol+SOC": {"specific_resistance_fOhm_m2": 1.06, "conductance_per_fOhm_m2": 0.4655, "perfect_crystal's_ballistic_conductance_per_fOhm_m2": {"lower Mo": 1.17, "upper W": 0.753}, "percent_of_channels_reflected": {"lower Mo": 60.3, "upper W": 38.2}, "percent_that_must_reflect_for_want_of_a_channel_at_the_same_wavevector_of_this_cell": {"lower Mo": 36.0, "upper W": 0.0}, "change_in_the_resistance_on_every_other_k_point_percent": -0.2}}, "range_across_methods_as_percent_of_their_mean": 20.4, "what_it_adds_to_a_via_of_10_by_10_nm_in_r²SCAN_ohm": 10.3}, "adhesion": {"the weakest cut": {"work_of_separation_J_m2": {"r²SCAN": 5.15, "PBEsol": 5.53, "RPBE": 4.46}, "C_atoms_on_each_half": {"lower": 3, "upper": 1}, "outer_layers_of_each_relaxed_half_ending_at_its_face": {"lower": "8 Mo / 8 Mo / 3 C", "upper": "8 W / 8 Mo / 1 C"}, "work_functions_of_the_parted_faces_in_r²SCAN_eV": {"lower half": 5.05, "upper half": 4.89}, "bonds_that_formed_on_parting": {"C-C": 1}}}, "other_low_forms": [{"r²SCAN_energy_over_the_given_form_J_m2": 0.075, "r²SCAN_specific_resistance_fOhm_m2": 0.991}, {"r²SCAN_energy_over_the_given_form_J_m2": 0.109, "r²SCAN_specific_resistance_fOhm_m2": 1.2}], "with_copper_for_comparison": {"Cu(111) | about 7.5 C atoms per nm² | Cu(111)": {"specific_resistance_fOhm_m2": {"r²SCAN": 0.567, "PBEsol": 0.557, "LAK": 0.581}, "work_of_separation_J_m2": {"r²SCAN": 2.4, "PBEsol": 2.69, "RPBE": 1.56}}}, "bonds_and_charges_in_r²SCAN": {"C": {"its_atoms": {"C": {"atoms": 4, "mean_bader_charge_e": -1.51}}, "their_neighbours": {"C-C": {"shortest_A": 2.8}, "C-Mo": {"shortest_A": 2.04, "within_2.65_A": {"for_each_atom": 6.0, "mean_A": 2.12}}, "C-W": {"shortest_A": 3.57}}, "the_leads'_atoms_that_it_touches_beyond_that_range": {"Mo": {"atoms": 14, "mean_bader_charge_e": 0.44}}}, "the leads' deeper relaxed planes": {"lower Mo": {"Mo": {"atoms": 9, "mean_bader_charge_e": 0.01}}, "upper W": {"W": {"atoms": 16, "mean_bader_charge_e": 0.01}}}, "net_bader_charge_e_per_nm2": {"C": -10.7}}, "notes": ["From the bottom up, the repeat's layers of atoms around the C are 8 Mo / 8 Mo / 4 C / 8 Mo / 8 W, with 2.3, 1.3, 1.3 and 2.3 Å between their mean heights. The plane there that the fewest bonds between the leads' atoms cross has 46% as many as in the lower crystal, counting a bond as fading from 2.82 to 3.15 Å."], "structure": {"about": "The relaxed slab. Its first 16 atoms and its next 16 are perfect crystal, which the lower and the upper lead continue.", "cell_A": [[7.7401, 0.0, 0.0], [2.58, 7.2974, 0.0], [0.0, 0.0, 34.0]], "atoms_A": [["Mo", 5.16, 3.649, 8.722], ["Mo", 5.16, 6.385, 8.722], ["Mo", 2.58, 1.824, 8.722], ["Mo", 2.58, 4.561, 8.722], ["Mo", 0.0, 0.0, 8.722], ["Mo", 7.74, 2.737, 8.722], ["Mo", 7.74, 5.473, 8.722], ["Mo", 5.16, 0.912, 8.722], ["Mo", 6.45, 4.561, 6.5], ["Mo", 3.87, 0.0, 6.5], ["Mo", 3.87, 2.737, 6.5], ["Mo", 3.87, 5.473, 6.5], ["Mo", 1.29, 0.912, 6.5], ["Mo", 1.29, 3.649, 6.5], ["Mo", 9.03, 6.385, 6.5], ["Mo", 6.45, 1.824, 6.5], ["W", 1.638, 0.356, 24.743], ["W", 4.218, 4.917, 24.743], ["W", 4.218, 2.18, 24.743], ["W", 6.798, 6.741, 24.743], ["W", 6.798, 4.005, 24.743], ["W", 6.798, 1.268, 24.743], ["W", 9.378, 5.829, 24.743], ["W", 1.638, 3.093, 24.743], ["W", 2.928, 1.268, 26.989], ["W", 5.508, 5.829, 26.989], ["W", 5.508, 3.093, 26.989], ["W", 5.508, 0.356, 26.989], ["W", 8.088, 4.917, 26.989], ["W", 8.088, 2.18, 26.989], ["W", 2.928, 6.741, 26.989], ["W", 2.928, 4.005, 26.989], ["Mo", 1.615, 0.231, 15.818], ["Mo", 1.696, 3.033, 15.755], ["Mo", 9.292, 5.955, 15.654], ["Mo", 6.809, 1.432, 15.671], ["Mo", 6.798, 4.156, 15.679], ["Mo", 4.212, 4.788, 15.814], ["Mo", 6.727, 6.845, 15.679], ["Mo", 4.299, 2.093, 15.879], ["Mo", 2.669, 1.688, 13.3], ["Mo", 2.511, 4.629, 13.183], ["Mo", 7.762, 0.133, 13.114], ["Mo", 7.741, 2.873, 13.116], ["Mo", 7.654, 5.562, 13.043], ["Mo", 5.231, 0.805, 13.261], ["Mo", 5.164, 3.488, 13.274], ["Mo", 5.15, 6.213, 13.28], ["Mo", 3.879, 2.714, 10.986], ["Mo", 3.884, 5.457, 10.965], ["Mo", 1.308, 0.909, 10.943], ["Mo", 1.311, 3.628, 10.938], ["Mo", 9.037, 6.392, 10.913], ["Mo", 6.438, 1.829, 10.932], ["Mo", 6.424, 4.558, 10.914], ["Mo", 3.857, 0.008, 10.948], ["W", 8.078, 4.938, 17.962], ["W", 8.077, 2.191, 17.982], ["W", 2.913, 6.743, 18.003], ["W", 2.914, 4.018, 18.011], ["W", 2.922, 1.264, 18.03], ["W", 5.516, 5.829, 18.01], ["W", 5.526, 3.1, 18.026], ["W", 5.515, 0.356, 17.991], ["W", 9.373, 5.831, 20.249], ["W", 1.632, 3.097, 20.25], ["W", 1.634, 0.357, 20.252], ["W", 4.218, 4.919, 20.251], ["W", 4.219, 2.18, 20.25], ["W", 6.803, 6.738, 20.244], ["W", 6.803, 4.005, 20.247], ["W", 6.798, 1.266, 20.245], ["W", 2.928, 6.74, 22.492], ["W", 2.928, 4.003, 22.494], ["W", 2.928, 1.267, 22.491], ["W", 5.509, 5.828, 22.492], ["W", 5.51, 3.093, 22.492], ["W", 5.509, 0.357, 22.493], ["W", 8.089, 4.919, 22.492], ["W", 8.089, 2.181, 22.491], ["C", 0.86, 1.578, 14.455], ["C", 8.532, 4.386, 14.466], ["C", 3.348, 6.081, 14.478], ["C", 3.415, 3.274, 14.466]]}, "run_times": ["r²SCAN relaxation of a bulk crystal, in our DFT code, 2 runs (1 atoms): 4 to 5 s each on 8 vCPUs (AMD EPYC).", "r²SCAN relaxation of the bulk crystals on their common plane lattice, in our DFT code (1 atoms): 41 s on 16 vCPUs (Intel Xeon).", "search for the stack's forms with the learned potentials PET-MAD-XS and PET-MAD, 7 runs (84 atoms): 665 to 2,143 s each on 16 vCPUs (AMD EPYC).", "r²SCAN relaxation of the stack, in our DFT code, 13 runs (83 to 84 atoms): 460 to 1,198 s each on 16 vCPUs (AMD EPYC, AMD EPYC 9755, Intel Xeon, Intel Xeon 6975P-C, Intel Xeon Platinum 8488C).", "r²SCAN single point of a strained bulk crystal, in our DFT code (1 atoms): 33 s on 16 vCPUs (Intel Xeon).", "r²SCAN single point, in our DFT code, 5 runs (35 to 84 atoms): 754 to 1,558 s each on 16 vCPUs (AMD EPYC, Intel Xeon, Intel Xeon 6975P-C).", "search for the weakest cut with the learned potentials PET-MAD-XS and PET-MAD, 4 runs (84 atoms): 121 to 269 s each on 16 vCPUs (AMD EPYC).", "r²SCAN relaxation of one of the parted halves, in our DFT code, 20 runs (33 to 51 atoms): 58 to 301 s each on 16 vCPUs (AMD EPYC, AMD EPYC 9755, Intel Xeon, Intel Xeon 6975P-C).", "PBEsol relaxation of a bulk crystal, in our DFT code, 2 runs (1 atoms): 4 to 6 s each on 8 vCPUs (AMD EPYC).", "PBEsol single point, in our DFT code, 3 runs (35 to 84 atoms): 257 to 1,003 s each on 16 vCPUs (AMD EPYC 9755, Intel Xeon, Intel Xeon 6975P-C).", "RPBE relaxation of a bulk crystal, in our DFT code, 2 runs (1 atoms): 5 to 6 s each on 8 vCPUs (AMD EPYC).", "RPBE single point, in our DFT code, 3 runs (35 to 84 atoms): 252 to 1,064 s each on 16 vCPUs (Intel Xeon, Intel Xeon 6975P-C).", "r²SCAN transmission in our DFT code, 3 runs (164 atoms): 79 to 81 s each on one H100.", "PBEsol transmission in our DFT code (164 atoms): 102 s on one H100.", "LAK transmission in our DFT code (164 atoms): 106 s on one H100.", "PBEsol+SOC transmission in our DFT code (164 atoms): 376 s on one H100."]}